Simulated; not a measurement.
{"formula": "FeSbO4", "space_group": "Cmmm", "property": "surface energy and band edges", "of": {"face": "(0 1 0)", "termination": "O, with FeSbO2 at 1.29 Å beneath it as cut"}, "method": {"name": "r²SCAN+U (U = 2.5 eV on Fe) on a slab, with HSE06 for the band edges that are marked so", "program": "dft", "known_error": "Magnets with a gap are untested, and on ten faces of other crystals ionisation energies were on average 0.8 eV too low in r²SCAN and 0.4 eV off in HSE06, and up to 1.7 and 1.1 too low. No slab in those tests had a U."}, "notes": ["The slab was started in the crystal's magnetic order, and no other was tried at the face.", "The band edges are the crystal's own, and leave out the face's states in the gap.", "The moments are sizes, for each element's outermost atoms, however deep those lie. Each is within a sphere whose radius is about 0.4 of its atom's shortest bond, so a change in that bond at the face changes the value by that alone.", "The cut breaks 10.0 Fe–O (2.06 Å) bonds per nm², for the two new faces together.", "With a U, the d or f electrons at a face may have several states, and no other was sought.", "The slab is bare and stoichiometric. A learned potential (PET-OMat) chose its cut and starting positions, from which r²SCAN+U relaxed it, with its middle held. A reconstruction may have been missed.", "The values leave out spin–orbit coupling.", "The remaining notes are on the crystal's structure and ground state.", "In our tests on oxides, the gap in r²SCAN with a U missed measured ones by 0.5 eV on average, and was about as often too wide as too narrow.", "r²SCAN+U can choose the wrong magnetic order, or give one to a crystal that really has none."], "caution": "Some of these results are doubtful; see the notes after them.", "structure": {"cell": {"a": 6.452, "b": 6.693, "c": 3.091}, "sites": [["Fe", "2a", 0, 0, 0], ["Sb", "2c", 0.5, 0, 0.5], ["O", "4h", 0.1968, 0, 0.5], ["O", "4i", 0, 0.3075, 0]], "relaxed_in": "r²SCAN+U (U = 2.5 eV on Fe)", "starting_structure": "a calculated one from the Materials Project", "slab": {"atoms": 72, "thickness_A": 20.1, "surface_cell": {"a": 6.18, "b": 7.15, "gamma": 64.4}}}, "values": {"surface_energy_J_per_m2": 0.65, "ionisation_energy_eV": 8.06, "electron_affinity_eV": 5.73, "ionisation_energy_hse06_eV": 8.81, "electron_affinity_hse06_eV": 5.58, "gap_at_face_eV": 2.18, "filled_surface_states_above_valence_top_eV": 0.15, "tensile_surface_stress_averaged_over_directions_N_per_m": 1.9, "outer_atoms_move_out_from_slab_middle_A": {"O": 0.04}, "moment_within_spheres_of_topmost_atoms_μB": {"Fe": 3.95}, "their_moment_within_spheres_in_the_crystal_μB": {"Fe": 4.03}}, "ground_state": {"method": "r²SCAN+U", "program": "dft", "energy_above_hull_meV_per_atom": 0, "magnetic_order": "antiferromagnetic"}, "notes_on_the_results": {"notes": ["The surface stress isn't converged with thickness: a thinner slab gives 2.2 N/m."]}, "run_times": {"this_property": ["The learned potential PET-OMat, first guess at the structure, which DFT may not use (12 atoms): 9 s on 4 vCPUs (Intel Xeon).", "The learned potential PET-OMat, screening and relaxations of candidate slabs, 3 runs (at most 96 atoms): from 77 s (1 face) to 4.9 min (13 faces) on 16 vCPUs (AMD EPYC), summing to 7.9 min.", "r²SCAN+U relaxation in a fixed cell (48 atoms, 9 k-points, spin-polarised, cell with vacuum, 6 steps): 86 s on 4 vCPUs (Intel Xeon 6975P-C).", "r²SCAN+U single point (48 atoms, 16 k-points, spin-polarised, cell with vacuum): 3 s on one H100 GPU.", "r²SCAN+U single point (12 atoms, 128 k-points, spin-polarised): 10 s on 4 vCPUs (Intel Xeon 6975P-C).", "r²SCAN+U relaxation in a fixed cell, 5 runs (spin-polarised, cell with vacuum): from 26 s (24 atoms, 12 k-points, 5 steps) to 90 s (60 atoms, 9 k-points, 7 steps) on 16 vCPUs (AMD EPYC), summing to 4.0 min.", "r²SCAN+U single point, 7 runs (spin-polarised, cell with vacuum): from 15 s (36 atoms, 6 k-points) to 56 s (72 atoms, 16 k-points) on 16 vCPUs (AMD EPYC), summing to 3.9 min.", "r²SCAN+U single point, 3 runs (spin-polarised): from 17 s (12 atoms, 84 k-points) to 36 s (24 atoms, 9 k-points, cell with vacuum) on 4 vCPUs (AMD EPYC), summing to 71 s.", "r²SCAN+U single point with band energies, 3 runs (spin-polarised, cell with vacuum): from 77 s (72 atoms, 16 k-points, bands at 13 k-points) to 2.4 min (60 atoms, 12 k-points, bands at 29 k-points) on 16 vCPUs (AMD EPYC), summing to 5.1 min.", "r²SCAN+U single point with band energies (12 atoms, 50 k-points, bands at 1 k-point, spin-polarised): 8 s on 4 vCPUs (AMD EPYC).", "HSE06 single point with band energies (12 atoms, 50 k-points, bands at 3 k-points, spin-polarised): 14 s on 16 vCPUs (AMD EPYC).", "HSE06 single point, 3 runs (spin-polarised, cell with vacuum): from 56 s (24 atoms, 9 k-points) to 1.9 min (36 atoms, 6 k-points) on 16 vCPUs (AMD EPYC), summing to 4.3 min.", "Together these used 7.0 vCPU-hours and 3 s of an H100.", "These runs were for 3 cuts of its faces together."]}}